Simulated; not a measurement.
{"formula": "VO2", "space_group": "C2/m", "property": "vacancy", "of": {"defect": "O vacancy", "site": ["O", "4i", 0.0972, 0, 0.7979], "charge": 0}, "method": {"name": "r²SCAN+U (U = 1 eV on V) supercell, relaxed in a fixed cell", "program": "dft"}, "notes": ["It is in a ferromagnetic supercell of 96 atoms that repeats every 10.7 Å.", "With a U, the energy of elemental O has a shift that is fitted to measured formation enthalpies.", "In the compound the chemical potential of O is at most its element's, and wherever it is lower, the vacancy costs less by as much.", "Only the neutral defect was calculated, though in a crystal with a gap a charged one may cost less.", "An element's sites are numbered in the order in which the structure lists them.", "The remaining notes are on the crystal's structure and ground state.", "A real form can lie above another if it is made at high pressure or temperature. DFT can also misrank two forms, as r²SCAN puts rutile above anatase, and hcp Co above bcc.", "r²SCAN+U can choose the wrong magnetic order, or give one to a crystal that really has none.", "A U can give moments to a compound with one d electron that really has none, as it does the metal SrVO₃, and VO₂, whose ions really pair."], "caution": "The crystal's structure or ground state is in some doubt; see the notes after the results.", "values": {"formation_energy_with_its_atom_put_in_its_element_eV": 3.17, "element_as": "O₂'s fitted energy", "change_of_net_moment_muB": 2.0}, "structure": {"cell": {"a": 8.878, "b": 5.993, "c": 4.458, "beta": 90.48}, "sites": [["V", "4g", 0, 0.2396, 0], ["V", "4i", 0.2582, 0, 0.4866], ["O", "4i", 0.0972, 0, 0.7979], ["O", "4i", 0.3956, 0, 0.1997], ["O", "8j", 0.149, 0.2561, 0.2984]], "relaxed_in": "r²SCAN+U (U = 1 eV on V)", "starting_structure": "a calculated one from the Materials Project"}, "ground_state": {"method": "r²SCAN+U", "program": "dft", "energy_above_hull_meV_per_atom": 9, "magnetic_order": "ferromagnetic", "kind_of_order_is_decided_in_this_method": false}, "notes_on_the_results": {"notes": ["Of the sites that DFT relaxed, the cheapest is O1.", "Relaxing moves the nearest atoms: 3 V by 0.19 to 0.32 Å outwards.", "The crystal's gap in r²SCAN+U is 0.45 eV, and the vacancy leaves 2.0 electrons in levels about 0.1 eV under the conduction band. In so small a cell, the vacancy's energy can lie 0.5 eV from a lone one's.", "Taken as a simple anion's, the vacancy frees two electrons. A U can hold them on single atoms, so relaxations were started with them on chosen atoms, and with none chosen. In the lowest, they go partly to 2 V at 5.3 Å from the empty site. The moment within those atoms' spheres is 1.2 μB, against 0.8 in the crystal. Every start ended in that state. Other placements may be lower.", "The vacancy is set against the supercell relaxed without it, which lies 0.05 eV under the undistorted crystal. A learned potential (PET-OMat) gave DFT its first guesses, and found no other low minimum by pushing the atoms around this vacancy. Also relaxed: O2, 0.10 eV higher (its largest move is V's 0.40 Å and its highest filled level lies about 0.3 eV above the valence band); O3, 0.22 eV higher (its largest move is V's 0.29 Å and its highest filled level lies about 0.3 eV above the valence band).", "The remaining notes are on the crystal's structure and ground state.", "The crystal lies 9 meV per atom above another structure of this formula, one from our own calculations in space group P2_1/c.", "The magnetic order is undecided, since the lowest states are too close to rank with confidence.", "The gap depends on the order: in r²SCAN+U and on the same k-points, another state, with opposed spins and no net moment, has a gap that is 0.49 eV wider."]}, "run_times": {"this_property": ["The learned potential PET-OMat, relaxations of a supercell with a vacancy (95 atoms, 3 defect positions): 46 s on 16 vCPUs (Intel Xeon).", "r²SCAN+U relaxation in a fixed cell, 10 runs (16 k-points, spin-polarised): from 3.9 min (96 atoms, 7 steps) to 12 min (95 atoms, 18 steps) on 16 vCPUs (AMD EPYC), summing to 87 min.", "r²SCAN+U single point (12 atoms, 128 k-points, spin-polarised): 15 s on 4 vCPUs (AMD EPYC).", "r²SCAN+U single point, 4 runs (spin-polarised): from 14 s (12 atoms, 360 k-points) to 5.5 min (95 atoms, 45 k-points) on 16 vCPUs (AMD EPYC), summing to 14 min.", "Together these used 27 vCPU-hours.", "Its runs, timed or not, include those on the perfect crystal, but not any shared ones behind its element's energy."]}}